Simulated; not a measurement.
{"what": "The passage of one Sn atom through monolayer 1H-MoS₂ with a 21.8° tilt boundary of pentagons and heptagons, with Mo–Mo bonds.", "series": ["Metals through monolayer 1H-MoS₂ with a 21.8° tilt boundary of pentagons and heptagons, with Mo–Mo bonds (the metal changes)", "Sn through openings in monolayer 1H-MoS₂ (the opening changes)"], "method": "Plane-wave PAW DFT in our DFT code, with a smooth cutoff about 450 eV, Gaussian smearing of 0.01 eV, a dipole correction and a search for lower electronic states at each minimum and top. Structures, and every value that names no other method, are from r²SCAN+rVV10 on Γ alone, at its own lattice constant. The values of HSE06+rVV10, rev-vdW-DF2, RPBE are single points at those structures, and not their own minima or saddles. HSE06's rVV10 has our DFT code's own fitted damping. RPBE has no dispersion. Each value under energies includes the change that r²SCAN+rVV10 gave on a Γ-centred 3×3 k-mesh. The periodic cell is neutral, with one guest, and the sheet free-standing, with no substrate, metal film or field. Energies are static, with no zero-point or thermal terms, and with collinear spin and no spin–orbit coupling.", "search": "The learned potential PET-MAD-S 1.6 proposed the structures: it dropped the atom on up to ten spots of each face (or of one, where they're alike) and put it at 16 random places in the sheet, all within 2.6 Å of the defect's middle, and relaxed 14 ways through, of which 2 had their minima relaxed in DFT. The minima and tops given here were then relaxed in r²SCAN+rVV10, with every atom free and the cell fixed, the tops by a climbing elastic band. The atom was also dropped into the widest channel in r²SCAN+rVV10 itself. The path is the lowest over all those hops, which may be joined through copies by symmetry. Hops that looked far lower than the highest weren't climbed. No path was tried on which the atom stays behind in place of one of the sheet's, so a lower route may exist.", "lab_check": "The barriers are unchecked, as we found no measured one for a metal's passage through a known opening. Against related measurements, mostly on supported sheets or bulk crystals, r²SCAN+rVV10 missed two of our marks. Taking a top under the free atom's energy plus 0.3 eV as passable, it gave 4 of 5 reported outcomes (3 of them inferred with DFT's help), but not the only one that was blocked, Au at bilayer silica. For K on graphene it gave a binding 46% (0.46 eV) stronger, and a height just over 7% lower, than those on graphite, against marks of 25% and 7%. It met our marks on 6 bond lengths in graphene's holes (1.2% off on average; 4 are EXAFS fits of N-doped carbon powders) and on adatoms' sites and magnetism (5 of 6 right, but not Co's site).", "known_errors": "The search can miss a lower path or minimum. A second one, with other random starts and twice the effort, moved 5 of 58 random cases' barriers by over 0.1 eV: one down by 0.4 eV (53%), and four up by 8 to 14%. Another learned potential led DFT to a barrier over 0.1 eV lower in 2 of 27 (by 4 to 5%), and to such a deeper minimum in 1 of 28 (by 7% of its binding). Cells about twice as large moved 10 barriers by 0.05 eV on average (1.5% of their mean, but 45% of the smallest), and their binding energies by up to 7%, though the cases that depend most on the k-mesh weren't among them. In 4 cases VASP, on the same structures, differed by up to 0.02 eV in the barrier (at most 8%) and up to 0.13 eV in the binding energy (29% of that one).", "definitions": "A minimum counts if the guest has pulled none of the sheet's atoms from its place and lies within 3.4 Å of the defect's axis, or else only where no other was found. A landing is the lowest such one that an atom dropped from that side relaxed into, which can lie within the sheet, or at which the proposed paths stopped at over 2.1 Å from the middle on that side, if the way from there has the same top. A barrier is the path's top over that landing, so it leaves out the energy to get away again afterwards. The binding energy is the free atom's and the empty sheet's, less that of the deepest minimum that counts, which needn't lie on the path. A height is over the sheet's middle plane, as that lies about the atom. The solid metal is β-Sn.", "empty_sheet": {"cell": "Mo40S80", "unstrained_lattice_constant_A": 3.172, "faces_are_alike": true, "widest_straight_channel_radius_to_the_nuclei_A": 2.07, "cell_moment_muB": {"r²SCAN+rVV10": 0.0, "HSE06+rVV10": 0.0, "rev-vdW-DF2": 0.0, "RPBE": 0.0}, "highest_filled_and_lowest_empty_level_from_the_upper_vacuum_eV": {"r²SCAN+rVV10": [-5.43, -5.31], "HSE06+rVV10": [-5.77, -5.17]}, "about": "The cell holds two opposed boundaries, 10.5 Å apart, and its sides were relaxed before the guest came. The second has the other element's like bonds, and the levels can be its."}, "free_atom_moment_muB": {"r²SCAN+rVV10": 2.0, "HSE06+rVV10": 2.0, "rev-vdW-DF2": 2.0, "RPBE": 2.0}, "energies": {"barrier_from_above_eV": {"r²SCAN+rVV10": 2.87, "HSE06+rVV10": 2.53, "rev-vdW-DF2": 2.94, "RPBE": 3.18}, "binding_energy_eV": {"r²SCAN+rVV10": 3.54, "HSE06+rVV10": 3.98, "rev-vdW-DF2": 3.4, "RPBE": 2.6}, "top_over_the_free_atom_eV": {"r²SCAN+rVV10": -0.67, "HSE06+rVV10": -1.46, "rev-vdW-DF2": -0.46, "RPBE": 0.58}, "deepest_minimum_over_the_solid_metal_eV": {"r²SCAN+rVV10": -0.15}, "top_over_the_solid_metal_eV": {"r²SCAN+rVV10": 2.72}, "deepest_minimum_over_an_adatom_on_the_perfect_sheet_eV": {"r²SCAN+rVV10": -2.35, "HSE06+rVV10": -2.83, "rev-vdW-DF2": -2.19, "RPBE": -1.97}, "top_over_an_adatom_on_the_perfect_sheet_eV": {"r²SCAN+rVV10": 0.52, "HSE06+rVV10": -0.3, "rev-vdW-DF2": 0.75, "RPBE": 1.21}}, "agreement": {"barrier_from_above": "The 4 functionals span 0.65 eV (23% of r²SCAN+rVV10's value), and agree on the sign.", "binding_energy": "The 4 functionals span 1.38 eV (39% of r²SCAN+rVV10's value), and agree on the sign.", "top_over_the_free_atom": "The 4 functionals span 2.04 eV (304% of r²SCAN+rVV10's value), and differ in sign."}, "rates": {"about": "log₁₀ of the passages a second of an atom at the upper landing, by Arrhenius's law with an assumed, and not calculated, attempt frequency of 10¹³ per second. It leaves out getting away on the far side, and the atom's leaving by easier ways.", "at_100_C": {"r²SCAN+rVV10": -25.8, "HSE06+rVV10": -21.2, "rev-vdW-DF2": -26.7, "RPBE": -29.9, "spread_in_decades": 8.8}, "at_400_C": {"r²SCAN+rVV10": -8.5, "HSE06+rVV10": -5.9, "rev-vdW-DF2": -9.0, "RPBE": -10.8, "spread_in_decades": 4.9}}, "landing_from_above": {"height_A": 2.69, "nearest_neighbours_A": {"S": [2.8, 2.8, 2.89, 2.9], "Mo": [2.97, 2.97]}, "guest_hirshfeld_moment_muB": 0.0, "guest_bader_charge_e": 0.87, "largest_move_of_a_sheet_atom_A": 0.14, "cell_moment_muB": {"r²SCAN+rVV10": 0.0, "HSE06+rVV10": 0.0, "rev-vdW-DF2": 0.0, "RPBE": 0.0}, "highest_filled_and_lowest_empty_level_from_the_upper_vacuum_eV": {"r²SCAN+rVV10": [-5.31, -5.09], "HSE06+rVV10": [-5.65, -4.95]}}, "top_of_the_path": {"height_A": -0.0, "nearest_neighbours_A": {"S": [2.51, 2.51], "Mo": [2.52, 2.52, 2.57, 2.57]}, "guest_hirshfeld_moment_muB": 0.02, "guest_bader_charge_e": 0.72, "largest_move_of_a_sheet_atom_A": 0.41, "cell_moment_muB": {"r²SCAN+rVV10": 0.0, "HSE06+rVV10": 0.0, "rev-vdW-DF2": 0.0, "RPBE": 0.0}, "highest_filled_and_lowest_empty_level_from_the_upper_vacuum_eV": {"r²SCAN+rVV10": [-5.53, -5.33], "HSE06+rVV10": [-5.92, -5.38]}, "energy_of_bending_the_sheet_alone_eV": 2.65}, "path": {"about": "From above to below, in r²SCAN+rVV10, without the finer mesh. Energies count from the landing from above, and the images' include the smearing's entropy.", "steps": [{"minimum_eV": 0.0, "height_A": 2.69, "nearest_neighbours_A": {"S": [2.8, 2.8, 2.89, 2.9], "Mo": [2.97, 2.97]}}, {"hop": "climbed", "top_eV": 2.85, "images_height_A": [2.69, 2.45, 1.21, 0.97, -0.0, -0.96, -1.4, -2.45, -2.69], "images_eV": [0.0, 0.33, 1.79, 2.22, 2.85, 2.27, 1.84, 0.32, 0.0], "images_cell_moment_muB": [0.0, 0.0, 0.0, 0.0, 0.0, 0.0, 0.0, 0.0, 0.0]}, {"minimum_eV": 0.0, "height_A": -2.69, "nearest_neighbours_A": {"S": [2.8, 2.8, 2.89, 2.9], "Mo": [2.97, 2.97]}}], "crosses_this_far_from_the_axis_A": 0.1, "higher_paths_tops_eV": [3.02]}, "structures": {"about": "Cartesian positions in Å, from r²SCAN+rVV10, of the guest and of 24 of the sheet's atoms about its way.", "cell": [[16.932, 0.0, 0.0], [0.0, 20.971, 0.0], [0.0, 0.0, 17.0]], "empty": ["Mo 1.95 1.17 0.00", "S 0.56 2.29 1.57", "S 0.56 2.29 -1.57", "S -2.35 -3.32 1.53", "S -2.35 -3.32 -1.53", "S -4.81 -1.44 -1.61", "Mo -1.20 -1.83 0.00", "S -4.81 1.44 -1.61", "Mo -1.20 1.83 0.00", "S -2.35 3.32 1.53", "S -2.35 3.32 -1.53", "Mo -3.78 0.00 0.00", "S -1.87 0.00 1.51", "S -1.87 0.00 -1.51", "Mo 1.17 4.10 0.00", "S 3.65 1.44 1.61", "S 3.65 1.44 -1.61", "Mo 1.17 -4.10 0.00", "Mo 1.95 -1.17 0.00", "S 0.56 -2.29 1.58", "S 0.56 -2.29 -1.57", "S 3.65 -1.44 1.61", "S 3.65 -1.44 -1.61", "Mo 4.69 0.00 0.00"], "landing_from_above": ["Sn 1.41 0.00 2.75", "Mo 1.88 1.21 0.08", "S 0.50 2.40 1.64", "S 0.55 2.31 -1.53", "S -2.39 -3.38 1.55", "S -2.37 -3.34 -1.53", "S -4.80 -1.43 -1.59", "Mo -1.21 -1.89 0.03", "S -4.80 1.43 -1.59", "Mo -1.21 1.89 0.03", "S -2.39 3.38 1.55", "S -2.37 3.34 -1.53", "Mo -3.76 0.00 0.04", "S -1.81 0.00 1.53", "S -1.82 0.00 -1.45", "Mo 1.18 4.12 0.02", "S 3.66 1.48 1.68", "S 3.60 1.43 -1.53", "Mo 1.18 -4.12 0.02", "Mo 1.88 -1.21 0.08", "S 0.50 -2.40 1.64", "S 0.55 -2.31 -1.53", "S 3.66 -1.48 1.68", "S 3.60 -1.43 -1.53", "Mo 4.66 0.00 0.08"], "top_of_the_path": ["Sn -0.06 0.00 0.00", "Mo 2.12 1.27 0.00", "S 0.53 2.44 1.54", "S 0.53 2.44 -1.54", "S -2.46 -3.52 1.62", "S -2.46 -3.52 -1.62", "S -4.84 -1.47 -1.60", "Mo -1.45 -2.16 0.00", "S -4.84 1.47 -1.60", "Mo -1.45 2.16 0.00", "S -2.46 3.52 1.62", "S -2.46 3.52 -1.62", "Mo -3.83 0.00 0.00", "S -2.01 0.00 1.57", "S -2.01 0.00 -1.58", "Mo 1.17 4.17 0.00", "S 3.75 1.46 1.64", "S 3.75 1.46 -1.64", "Mo 1.17 -4.17 0.00", "Mo 2.12 -1.27 0.00", "S 0.53 -2.44 1.54", "S 0.53 -2.44 -1.54", "S 3.75 -1.46 1.64", "S 3.75 -1.46 -1.64", "Mo 4.75 0.00 0.00"]}, "run_times": ["relaxation with r²SCAN+rVV10 in our DFT code (3 atoms): 6 s on 8 vCPUs (AMD EPYC).", "starting structures, relaxed by the learned potential PET-MAD-S 1.6 (120 atoms): 82 s on 4 vCPUs (AMD EPYC).", "relaxation with r²SCAN+rVV10 in our DFT code (120 atoms): 46 s on 16 vCPUs (AMD EPYC).", "r²SCAN+rVV10 relaxations in our DFT code, with searches for lower electronic states, 7 runs (120 to 121 atoms): 256 to 1,102 s each on 16 vCPUs (AMD EPYC, Intel Xeon).", "a search for resting places and paths, by the learned potential PET-MAD-S 1.6 (121 atoms): 1,570 s on 8 vCPUs (AMD EPYC).", "r²SCAN+rVV10 climbing elastic band in our DFT code, with a search for lower electronic states at its top, 4 runs (121 atoms): 641 to 1,846 s each on 16 vCPUs (AMD EPYC).", "single points in our DFT code, with searches for lower electronic states, by r²SCAN+rVV10, rev-vdW-DF2, RPBE, 4 runs (1 to 121 atoms): 136 to 6,743 s each on 16 vCPUs (AMD EPYC, Intel Xeon).", "HSE06+rVV10 single point in our DFT code, started from r²SCAN+rVV10's, with searches for lower electronic states, 2 runs (121 atoms): 5,382 to 10,728 s each on 16 vCPUs (Intel Xeon).", "single points in our DFT code, with searches for lower electronic states, by r²SCAN+rVV10 (120 atoms): 654 s on 16 vCPUs (AMD EPYC).", "HSE06+rVV10 single point in our DFT code, started from r²SCAN+rVV10's, with searches for lower electronic states, 2 runs (1 to 120 atoms): 23 to 126 s each on one H200.", "r²SCAN+rVV10 relaxation of the solid metal in our DFT code (2 atoms): 20 s on 8 vCPUs (AMD EPYC)."]}